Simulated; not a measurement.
{"formula": "Rb2UPuO6", "space_group": "Fm-3m", "property": "relaxed structure and formation energy", "method": {"name": "r²SCAN", "program": "dft", "known_error": "On compounds of Pa to Cm in our tests, with or without rVV10, it missed over 50 measured formation enthalpies by 0.07 to 0.08 eV per atom and 147 volumes by 2.2% on average."}, "notes": ["A learned potential took the relaxation's first steps, and DFT finished it. No distortion of lower symmetry was looked for, except any that an order of spins or orbitals brings, so the crystal may be unstable against one.", "The values with spin–orbit coupling rest on a further run, with no atom moved and the spins started along c. All the others leave it out. With Pa to Cm we haven't tested the coupling's effect on the formation energy against measurement, and it can differ much between functionals and between programs.", "The hull is built from a list of measured and predicted phases of these elements, in the same method. Most of those were relaxed by a learned potential and then loosely by DFT, which in a few left the potential's cell as it was.", "In our tests the cohesive energies of Th to Cm missed by up to 1 eV per atom.", "The density takes Pu's mass number as 244.", "The formation energy is relative to bcc Rb, α-U, distorted δ-Pu (not its usual form, antiferromagnetic in r²SCAN, unlike the real metal) and O₂ molecules.", "Our list of phases has no other structure of this formula, so none was compared.", "A partly filled 5f shell has several states in r²SCAN, and a calculation can end in one that is up to 0.1 eV per atom above the lowest, with another gap and another ranking of the magnetic orders.", "The moments on plutonium are the spins alone, without the orbital moment, which opposes the spin and is usually as large or larger. The real moments on plutonium, and their order, may be quite different, or they may vanish.", "Uranium and plutonium have no stable isotopes, so this crystal is radioactive.", "With spin–orbit coupling a gap in r²SCAN is usually too narrow, so it needn't be nearer the real one than the gap without.", "r²SCAN can choose the wrong magnetic order, or give one to a crystal that really has none."], "caution": "Some of these results are doubtful; see the notes after them.", "values": {"formation_energy_eV_per_atom": -3.013, "energy_above_hull_meV_per_atom": 50, "cohesive_energy_eV_per_atom": 5.74, "band_gap_eV": 1.0, "gap_is_direct": false, "least_direct_gap_eV": 1.12, "density_g_per_cm3": 7.64, "volume_Å3_per_atom": 16.28, "magnetic_order": "ferromagnetic", "kind_of_order_is_decided_in_this_method": true, "net_moment_μB_per_formula_unit": 4.0, "formation_energy_with_spin_orbit_eV_per_atom": -3.054, "band_gap_with_spin_orbit_eV": 0.76, "dimensions_of_bonding": 3, "is_polar": false, "nearest_neighbours_Å": {"U–O": 2.09, "Pu–O": 2.24, "Rb–O": 3.07}, "neighbours": {"Rb": "12 O at 3.07 Å [RbO₁₂ cuboctahedron]", "U": "6 O at 2.09 Å [UO₆ octahedron]", "Pu": "6 O at 2.24 Å [PuO₆ octahedron]", "O": "1 U at 2.09 Å, 1 Pu at 2.24 Å and 4 Rb at 3.07 Å"}, "shortest_distances_of_other_pairs_Å": {"Rb–U": 3.75, "Rb–Pu": 3.75}, "lowest_mixture_of_other_formulas": [{"formula": "Rb2UO4", "space_group": "I4/mmm", "share_of_atoms": 0.7, "formation_energy_eV_per_atom": -2.842, "structure_is_from": "the Materials Project"}, {"formula": "PuO2", "space_group": "Fm-3m", "share_of_atoms": 0.3, "formation_energy_eV_per_atom": -3.581, "structure_is_from": "the Materials Project"}], "energy_above_that_mixture_meV_per_atom": 50}, "structure": {"cell": {"a": 8.669}, "sites": [["Rb", "8c", 0.25, 0.25, 0.25], ["U", "4a", 0, 0, 0], ["Pu", "4b", 0.5, 0.5, 0.5], ["O", "24e", 0.2416, 0, 0]], "relaxed_in": "r²SCAN", "before_relaxation": {"source": "a calculated one from the Alexandria database", "space_group": "Fm-3m", "cell": {"a": 8.7}, "sites": [["Rb", "8c", 0.25, 0.25, 0.25], ["U", "4a", 0, 0, 0], ["Pu", "4b", 0.5, 0.5, 0.5], ["O", "24e", 0.243, 0, 0]]}}, "notes_on_the_results": {"notes": ["Through its 6 O, U shares corners with 6 Pu. Through its 6 O, Pu shares corners with 6 U. That count leaves out Rb.", "A distortion to a lower symmetry strains the crystal by up to 0.5% and shifts atoms by up to 0.01 Å, which is averaged out in the structure that is given.", "The band gap is indirect, from X to Γ. Both edges of the gap belong to the majority spin. The least direct gap within one spin lies at X. r²SCAN puts the filled 5f levels of plutonium too high and the empty ones too low, so the real gap may be much wider than r²SCAN's, as it was by 1.5 to 2 eV in our tests of three dioxides.", "Spin–orbit coupling changes the gap by at most a third, and on average narrows the direct gaps by under a third of the least one, so the bands are taken not to be inverted by it."]}, "run_times": {"relaxation_and_ground_state": ["The learned potential PET-OMat, first guess at the structure, which DFT may not use (10 atoms): 7 s on 4 vCPUs (AMD EPYC).", "r²SCAN single point, 6 runs (spin-polarised): from 17 s (10 atoms, 4×4×4 k-mesh) to 67 s (20 atoms, 32 k-points, light settings) on 4 vCPUs (Intel Xeon), summing to 3.9 min.", "r²SCAN single point, 4 runs (spin-polarised): from 48 s (40 atoms, 16 k-points, light settings) to 91 s (20 atoms, 256 k-points) on 16 vCPUs (Intel Xeon), summing to 4.2 min.", "r²SCAN single point (40 atoms, 128 k-points, spin-polarised): 16 min on 32 vCPUs (Intel Xeon).", "r²SCAN relaxation (10 atoms, 5×5×5 k-mesh, spin-polarised, 5 steps): 57 s on 4 vCPUs (Intel Xeon).", "r²SCAN relaxation, 2 runs (40 atoms, 128 k-points, spin-polarised): 4.3 min (2 steps) and 28 min (8 steps) on 16 vCPUs.", "r²SCAN single point with band energies, 2 runs (10 atoms, 6×6×6 k-mesh, spin-polarised): 49 s (bands at 33 k-points) and 67 s (bands at 116 k-points) on 16 vCPUs (Intel Xeon).", "r²SCAN single point with band energies (10 atoms, 48 k-points, bands at 11 k-points, spin-polarised): 48 s on 4 vCPUs (Intel Xeon).", "r²SCAN+SOC single point with band energies, 2 runs (10 atoms, 48 k-points): 73 s (bands at 11 k-points) and 2.0 min (with a search for the band edges over many further k-points) on 16 vCPUs (Intel Xeon).", "Together these used 20 vCPU-hours."]}}